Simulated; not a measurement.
{"formula": "CaFe3(CO3)4", "space_group": "R3", "property": "infrared spectrum", "method": {"name": "r²SCAN+U (U = 2.5 eV on Fe), from the harmonic vibrations at Γ and the Born charges, with those charges from Berry phases, and with the electronic permittivity in HSE06", "program": "dft", "known_error": "In our tests of r²SCAN on 200 measured infrared and Raman lines of 41 crystals, half of the frequencies were within 1.6% and nine in ten within 7%, soft ones worst, but no intensity was compared with a measurement; none of those tests was on a magnet."}, "notes": ["In our tests HSE06's electronic permittivity was 5% below the measured one in MnO, and 7 to 25% below PBEsol+U's in four oxides.", "By symmetry, the optical modes are 19A + 19E, seen in both Raman and infrared spectra.", "Only a few kinds of bond are examined in naming a mode's motion, so it may also stretch others.", "The magnetic order has less symmetry than the atoms, and the modes are averaged over its domains, so any splitting that it causes is left out.", "The lines are at their harmonic, transverse frequencies. Stability away from Γ wasn't calculated. Intensities are areas, averaged over directions and for a mole of the formula as it's written. A relative one has the largest as 100. Brackets give the direction of the field that is absorbed. Only the main shares of the kinetic energy are given.", "The remaining notes are on the crystal's structure and ground state.", "In our tests on oxides, the gap in r²SCAN with a U missed measured ones by 0.5 eV on average, and was about as often too wide as too narrow.", "r²SCAN+U can choose the wrong magnetic order, or give one to a crystal that really has none.", "With a U, an order of the d orbitals can distort a crystal far more than it really does."], "caution": "The crystal's structure or ground state is in some doubt; see the notes after the results.", "structure": {"cell": {"a": 9.598, "c": 7.982}, "sites": [["Ca", "3a", 0, 0, 0], ["Fe", "9b", 0.0066, 0.5422, 0.0175], ["C", "3a", 0, 0, 0.519], ["C", "9b", 0.1264, 0.3337, 0.8533], ["O", "9b", 0.0151, 0.6, 0.5403], ["O", "9b", 0.1288, 0.4531, 0.4991], ["O", "9b", 0.1346, 0.1331, 0.5192], ["O", "9b", 0.1405, 0.4733, 0.8568]], "relaxed_in": "r²SCAN+U (U = 2.5 eV on Fe)", "starting_structure": "a calculated one from the Alexandria database"}, "values": {"infrared_active_lines": 38, "strongest_line_cm-1": 1395, "its_intensity_km_per_mol": 9473, "total_intensity_km_per_mol": 16721, "highest_polar_longitudinal_frequency_cm-1": 1597, "lines": [{"frequency_cm-1": 75, "symmetry": "A (∥ c)", "relative_intensity": 0, "raman_active": true, "kinetic_energy": "O 56%, Fe 23%, Ca 20%"}, {"frequency_cm-1": 75, "symmetry": "E (⊥ c)", "relative_intensity": 0, "raman_active": true, "kinetic_energy": "O 58%, Fe 31%"}, {"frequency_cm-1": 107, "symmetry": "E (⊥ c)", "relative_intensity": 0, "raman_active": true, "kinetic_energy": "O 52%, Ca 23%, Fe 23%"}, {"frequency_cm-1": 125, "symmetry": "A (∥ c)", "relative_intensity": 0, "raman_active": true, "kinetic_energy": "O 52%, Fe 38%"}, {"frequency_cm-1": 133, "symmetry": "A (∥ c)", "relative_intensity": 0, "raman_active": true, "kinetic_energy": "Fe 56%, O 36%"}, {"frequency_cm-1": 141, "symmetry": "E (⊥ c)", "relative_intensity": 0, "raman_active": true, "kinetic_energy": "Fe 46%, O 41%"}, {"frequency_cm-1": 150, "symmetry": "A (∥ c)", "relative_intensity": 2, "raman_active": true, "kinetic_energy": "O 75%, Fe 18%"}, {"frequency_cm-1": 160, "symmetry": "E (⊥ c)", "relative_intensity": 0, "raman_active": true, "kinetic_energy": "O 65%, Fe 21%"}, {"frequency_cm-1": 169, "symmetry": "A (∥ c)", "relative_intensity": 0, "raman_active": true, "kinetic_energy": "O 88%", "motion": "turns CO₃ groups"}, {"frequency_cm-1": 188, "symmetry": "A (∥ c)", "relative_intensity": 0, "raman_active": true, "kinetic_energy": "Fe 48%, Ca 25%, O 20%"}, {"frequency_cm-1": 196, "symmetry": "E (⊥ c)", "relative_intensity": 0, "raman_active": true, "kinetic_energy": "Fe 57%, O 36%"}, {"frequency_cm-1": 218, "symmetry": "E (⊥ c)", "relative_intensity": 7, "raman_active": true, "kinetic_energy": "O 71%"}, {"frequency_cm-1": 237, "symmetry": "A (∥ c)", "relative_intensity": 0, "raman_active": true, "kinetic_energy": "O 65%, Fe 30%"}, {"frequency_cm-1": 241, "symmetry": "E (⊥ c)", "relative_intensity": 3, "raman_active": true, "kinetic_energy": "O 67%, Ca 15%"}, {"frequency_cm-1": 267, "symmetry": "E (⊥ c)", "relative_intensity": 1, "raman_active": true, "kinetic_energy": "O 70%, Fe 16%", "motion": "stretches Fe–O"}, {"frequency_cm-1": 273, "symmetry": "A (∥ c)", "relative_intensity": 1, "raman_active": true, "kinetic_energy": "O 56%, Ca 35%"}, {"frequency_cm-1": 306, "symmetry": "E (⊥ c)", "relative_intensity": 2, "raman_active": true, "kinetic_energy": "O 71%", "motion": "stretches Fe–O"}, {"frequency_cm-1": 319, "symmetry": "A (∥ c)", "relative_intensity": 1, "raman_active": true, "kinetic_energy": "O 70%, Fe 18%", "motion": "stretches Fe–O"}, {"frequency_cm-1": 328, "symmetry": "A (∥ c)", "relative_intensity": 2, "raman_active": true, "kinetic_energy": "O 77%", "motion": "stretches Fe–O"}, {"frequency_cm-1": 332, "symmetry": "E (⊥ c)", "relative_intensity": 6, "raman_active": true, "kinetic_energy": "O 82%", "motion": "turns CO₃ groups"}, {"frequency_cm-1": 360, "symmetry": "E (⊥ c)", "relative_intensity": 2, "raman_active": true, "kinetic_energy": "O 65%, Fe 25%", "motion": "stretches Fe–O"}, {"frequency_cm-1": 376, "symmetry": "A (∥ c)", "relative_intensity": 0, "raman_active": true, "kinetic_energy": "O 79%", "motion": "turns CO₃ groups"}, {"frequency_cm-1": 688, "symmetry": "E (⊥ c)", "relative_intensity": 0, "raman_active": true, "kinetic_energy": "O 93%", "motion": "bends CO₃ groups"}, {"frequency_cm-1": 696, "symmetry": "A (∥ c)", "relative_intensity": 0, "raman_active": true, "kinetic_energy": "O 92%", "motion": "bends CO₃ groups"}, {"frequency_cm-1": 704, "symmetry": "E (⊥ c)", "relative_intensity": 0, "raman_active": true, "kinetic_energy": "O 92%", "motion": "bends CO₃ groups"}, {"frequency_cm-1": 728, "symmetry": "A (∥ c)", "relative_intensity": 0, "raman_active": true, "kinetic_energy": "O 93%", "motion": "bends CO₃ groups"}, {"frequency_cm-1": 737, "symmetry": "E (⊥ c)", "relative_intensity": 0, "raman_active": true, "kinetic_energy": "O 91%", "motion": "bends CO₃ groups"}, {"frequency_cm-1": 840, "symmetry": "A (∥ c)", "relative_intensity": 3, "raman_active": true, "kinetic_energy": "C 78%, O 22%", "motion": "bends CO₃ groups"}, {"frequency_cm-1": 849, "symmetry": "E (⊥ c)", "relative_intensity": 0, "raman_active": true, "kinetic_energy": "C 76%, O 24%", "motion": "bends CO₃ groups"}, {"frequency_cm-1": 853, "symmetry": "A (∥ c)", "relative_intensity": 0, "raman_active": true, "kinetic_energy": "C 76%, O 24%", "motion": "bends CO₃ groups"}, {"frequency_cm-1": 1101, "symmetry": "A (∥ c)", "relative_intensity": 0, "raman_active": true, "kinetic_energy": "O 100%", "motion": "stretches C–O symmetrically"}, {"frequency_cm-1": 1105, "symmetry": "E (⊥ c)", "relative_intensity": 0, "raman_active": true, "kinetic_energy": "O 100%", "motion": "stretches C–O symmetrically"}, {"frequency_cm-1": 1116, "symmetry": "A (∥ c)", "relative_intensity": 0, "raman_active": true, "kinetic_energy": "O 100%", "motion": "stretches C–O symmetrically"}, {"frequency_cm-1": 1395, "symmetry": "E (⊥ c)", "relative_intensity": 100, "raman_active": true, "kinetic_energy": "C 74%, O 26%", "motion": "stretches C–O antisymmetrically"}, {"frequency_cm-1": 1424, "symmetry": "E (⊥ c)", "relative_intensity": 3, "raman_active": true, "kinetic_energy": "C 73%, O 27%", "motion": "stretches C–O antisymmetrically"}, {"frequency_cm-1": 1434, "symmetry": "A (∥ c)", "relative_intensity": 0, "raman_active": true, "kinetic_energy": "C 74%, O 26%", "motion": "stretches C–O antisymmetrically"}, {"frequency_cm-1": 1462, "symmetry": "A (∥ c)", "relative_intensity": 0, "raman_active": true, "kinetic_energy": "C 73%, O 27%", "motion": "stretches C–O antisymmetrically"}, {"frequency_cm-1": 1489, "symmetry": "E (⊥ c)", "relative_intensity": 34, "raman_active": true, "kinetic_energy": "C 73%, O 27%", "motion": "stretches C–O antisymmetrically"}]}, "ground_state": {"method": "r²SCAN+U", "program": "dft", "energy_above_hull_meV_per_atom": 18, "magnetic_order": "antiferromagnetic"}, "notes_on_the_results": {"notes": ["The Born charges, as means over directions and each element's atoms, are 2.46 for Ca, 2.47 for Fe, 2.43 for C and −1.63 for O. A line's dipole needn't follow from the mean Born charges, since their principal values run from 0.24 to 3.67 for C and from −3.00 to −0.75 for O.", "The remaining notes are on the crystal's structure and ground state.", "The crystal's relaxation began in space group R32 with 20 atoms in the primitive cell, and didn't keep that symmetry."]}, "run_times": {"this_property": ["r²SCAN+U finite-difference Γ-point phonons with their ground state (40 atoms, 24 k-points, spin-polarised): 95 min on 16 vCPUs (AMD EPYC).", "r²SCAN+U single point with Berry-phase polarisation, 121 runs (40 atoms, 36 k-points, spin-polarised): 33 s to 2.9 min each on 16 vCPUs, summing to 2.9 h.", "HSE06 single point (40 atoms, 8 k-points, spin-polarised): 33 min on 16 vCPUs (AMD EPYC).", "HSE06 DFPT permittivity and Born charges with their ground state, with its SCF unconverged (40 atoms, 8 k-points, spin-polarised): 2.1 min on 32 vCPUs (AMD EPYC).", "HSE06 DFPT permittivity and Born charges with their ground state (40 atoms, 8 k-points, spin-polarised): 65 min on 32 vCPUs (AMD EPYC).", "Together these used 116 vCPU-hours."]}}